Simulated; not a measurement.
{"formula": "Na4(O2)F5", "space_group": "C2/m", "property": "refractive index and optical absorption", "method": {"name": "r²SCAN by independent particles, moved to HSE06's gap, without excitons, local fields, phonons or spin–orbit coupling", "program": "dft", "known_error": "We have no test on magnets, and in our tests on 54 other crystals with direct gaps over 1.2 eV, it missed the refractive index measured below the gap by 3% on average."}, "notes": ["The onsets share the error of HSE06's gap. We have no test on such magnets, and in our tests on 44 magnetic insulators of 3d metals HSE06 missed the measured gap by 0.7 eV on average.", "Coordinates of k are in the reciprocal axes of the conventional cell.", "The remaining notes are on the crystal's structure and ground state.", "r²SCAN can choose the wrong magnetic order, or give one to a crystal that really has none."], "caution": "Some of these results are doubtful; see the notes after them.", "values": {"refractive_index_at_long_wavelengths": 1.71, "electronic_permittivity": 2.92, "refractive_index_at_589_nm": 1.93, "refractive_index_at_589_nm_by_polarisation": {"along b": 1.74, "at 19° from a": 1.88, "at 49° from c": 2.14}, "birefringence_at_long_wavelengths": 0.336, "birefringence_at_589_nm": 0.404, "abbe_number": null, "onset_of_direct_absorption_at_1_per_μm_eV": 2.3, "onset_above_band_gap_eV": 0.22, "onset_of_direct_absorption_at_10_per_μm_eV": 2.83, "direct_absorption_at_589_nm_per_μm": 0.06, "efficiency_of_an_ideal_solar_cell_0.5_μm_thick_by_direct_absorption_percent": 11.7}, "structure": {"cell": {"a": 11.514, "b": 3.336, "c": 8.167, "beta": 120.82}, "sites": [["Na", "4i", 0.2081, 0, 0.2976], ["Na", "4i", 0.4117, 0, 0.1062], ["O", "4i", 0.0088, 0, 0.5762], ["F", "2a", 0, 0, 0], ["F", "4i", 0.2113, 0, 0.8221], ["F", "4i", 0.377, 0, 0.6152]], "relaxed_in": "r²SCAN", "starting_structure": "a calculated one from the Alexandria database"}, "ground_state": {"method": "r²SCAN", "program": "dft", "energy_above_hull_meV_per_atom": 53, "magnetic_order": "ferromagnetic", "kind_of_order_is_decided_in_this_method": false}, "notes_on_the_results": {"notes": ["Every transition is moved up by 1.31 eV, which makes the least direct gap 2.10 eV, as in HSE06. That is also its band gap, to within 0.02 eV.", "The transition across r²SCAN's least direct gap, at the zone-boundary point k = (1, 0, −0.5), is forbidden or nearly so: its Kane energy 2|p|²/m is under 0.01 eV. No transition at that point up to 3.0 eV higher has a mean Kane energy of 1 eV.", "Some polarisation reaches 1 per μm at 2.17 eV, but from 2.45 to 2.64 eV none does, and only at 2.80 eV do they all. The first polarisation lies along b and the last at 49° from a, 90° apart. In between, the strongest absorption falls back to 0.00 per μm, at 2.56 eV.", "Up to 9 eV, the mean ε₂, smoothed by 0.1 eV, has peaks of 5.1 at 3.4 eV and 4.7 at 4.0 eV.", "Light of 589 nm lies above the direct gap, so the index there is the real part of a complex one, which we haven't tested and which can change fast with the wavelength. The mean index rises by 0.2651 from 656 to 486 nm, for an Abbe number of 3.5, which doesn't count, since the crystal absorbs at or near those wavelengths.", "Sunlight (AM1.5G) offers 12.8 mA/cm² above the band gap of 2.08 eV, of which a film 500 nm thick on a mirror, with no reflection at its front, absorbs 7.2. With only the radiative loss of a perfect absorber with that gap, a film's efficiency would be 11.7%. That is as uncertain as the absorption near the edge.", "The shift exceeds the gap that it corrects, so the strength of the absorption near the edge is uncertain. Where that absorption is strong, the index is uncertain too, even at long wavelengths. In a magnet one shift for all transitions is crude, and those within an ion's own shell, which colour many such crystals, are missing. Local fields, which are strong in a molecule or a molecular ion, would lower the index most along its bonds, and can halve the birefringence.", "A weaker band lies below the main absorption, and the onset at 1 per μm may be either's.", "The remaining notes are on the crystal's structure and ground state.", "The magnetic order is undecided, since the lowest states are too close to rank with confidence.", "The gap depends on the order: in r²SCAN and on the same k-points, another state, with opposed spins and no net moment, has a gap that is 0.06 eV wider.", "Where a spin is spread over several atoms, as here, the gap in r²SCAN was typically about half of HSE06's in our tests."]}, "run_times": {"this_property": ["HSE06 single point with band energies (11 atoms, 54 k-points, bands at 6 k-points, spin-polarised): 16 s on 16 vCPUs (AMD EPYC).", "r²SCAN single point with independent-particle optics (11 atoms, 384 k-points, 96-point k-mesh for the optics, 73 bands, k·p interpolation between the k-points, spin-polarised): 15 s on 16 vCPUs (AMD EPYC).", "r²SCAN single point with independent-particle optics (11 atoms, 384 k-points, 1 k-point for the optics, 15 empty bands, spin-polarised): 32 s on 16 vCPUs (Intel Xeon).", "Together these used 17 vCPU-minutes."]}}